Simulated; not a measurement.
{"formula": "ZrCl4", "space_group": "Pca2_1", "property": "Bader charges", "method": {"name": "r²SCAN+rVV10, with Bader's analysis of the density", "program": "our DFT code", "known_error": "In our tests on over 100 crystals, our DFT code's and VASP's mean charges of an element differed by 0.01 e in the median, and by about 0.3 e at most, in perchlorates, where our DFT code's match a calculation with all the electrons."}, "notes": ["Sites are numbered by element in the order of the structure's list, and are given only where an element's atoms differ by 0.05 e or more.", "A Bader charge is not an oxidation state: in a salt it's usually smaller, and in an alloy it also counts how the atoms share the space.", "Our own script averages the atoms' charges, and gives any maximum of the density on a bond between two like atoms of a non-metal or metalloid to those atoms.", "The remaining notes are on the crystal's structure and ground state.", "The gap of a halide in r²SCAN+rVV10 is typically 25 to 35% too narrow, by our tests."], "structure": {"cell": {"a": 6.217, "b": 7.328, "c": 11.905}, "sites": [["Zr", "4a", 0.0782, 0.1671, 0], ["Cl", "4a", 0.0751, 0.6332, 0.3711], ["Cl", "4a", 0.0915, 0.111, 0.3852], ["Cl", "4a", 0.226, 0.3711, 0.128], ["Cl", "4a", 0.2494, 0.8918, 0.6164]], "relaxed_in": "r²SCAN+rVV10", "starting_structure": "a calculated one from the Open Quantum Materials Database"}, "values": {"mean_charges_e": {"Zr": 2.41, "Cl": -0.6}, "charges_of_unlike_sites_e": {"Cl1": -0.56, "Cl2": -0.65, "Cl3": -0.56, "Cl4": -0.65}, "mean_basin_volumes_Å3": {"Zr": 12.0, "Cl": 30.8}}, "ground_state": {"method": "r²SCAN+rVV10", "program": "our DFT code", "energy_above_hull_meV_per_atom": 0, "magnetic_order": "none"}, "run_times": {"this_property": ["Our DFT code, r²SCAN+rVV10 single point with Bader charges (20 atoms, 90 k-points): 16 s on 16 vCPUs (AMD EPYC)."]}}